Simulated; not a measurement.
{"formula": "Ag8SeCl6", "space_group": "R-3", "property": "refractive index and optical absorption", "method": {"name": "r²SCAN by independent particles, moved to HSE06's gap, without excitons, local fields, phonons or spin–orbit coupling", "program": "dft", "known_error": "In our tests on 54 crystals with direct gaps over 1.2 eV, it missed the refractive index measured below the gap by 3% on average, while Abbe numbers were about a quarter too high, and absorption near the edge was often only half the measured."}, "notes": ["The onsets share the error of HSE06's gap. In our tests on 80 compounds of Cu or Ag, HSE06 missed the measured gap by 0.35 eV on average, and was usually too narrow.", "The remaining notes are on the crystal's structure and ground state.", "r²SCAN puts Cu's and Ag's filled d levels too high, so such a compound's gap is typically 1 to 2 eV too narrow, and can close."], "caution": "Some of these results are doubtful; see the notes after them.", "structure": {"cell": {"a": 10.911, "c": 9.5}, "sites": [["Ag", "6c", 0, 0, 0.3299], ["Ag", "18f", 0.0526, 0.235, 0.1426], ["Se", "3a", 0, 0, 0], ["Cl", "18f", 0.025, 0.2465, 0.6452]], "relaxed_in": "r²SCAN", "starting_structure": "a calculated one from the Alexandria database"}, "values": {"refractive_index_at_long_wavelengths": 2.29, "electronic_permittivity": 5.22, "refractive_index_at_589_nm": 2.45, "refractive_index_at_589_nm_by_polarisation": {"across c": 2.42, "along c": 2.52}, "birefringence_at_long_wavelengths": 0.014, "birefringence_at_589_nm": 0.096, "abbe_number": null, "onset_of_direct_absorption_at_1_per_μm_eV": 1.73, "onset_above_band_gap_eV": 0.33, "onset_of_direct_absorption_at_10_per_μm_eV": 3.29, "direct_absorption_at_589_nm_per_μm": 2.1, "efficiency_of_an_ideal_solar_cell_0.5_μm_thick_by_direct_absorption_percent": 20.0}, "ground_state": {"method": "r²SCAN", "program": "dft", "energy_above_hull_meV_per_atom": 35, "magnetic_order": "none"}, "notes_on_the_results": {"notes": ["Every transition is moved up by 0.74 eV, which makes the least direct gap 1.68 eV, as in HSE06. The band gap in HSE06 is 1.40 eV, and without phonons nothing is absorbed between the two.", "The transition across r²SCAN's least direct gap, at Γ, is weak: its Kane energy 2|p|²/m is 0.72 eV, as a mean over polarisations (1.1 across c and 0.00 along c). That is summed over the 2 transitions within about 0.03 eV of the lowest. The first transition at that point whose mean Kane energy is 1 eV or more lies 1.21 eV higher.", "Some polarisation reaches 1 per μm at 1.70 eV, and at 2.11 eV all of them do, a spread of 0.41 eV. By axis, it is first reached at 1.70 eV across c and 2.11 eV along c.", "Up to 9 eV, the mean ε₂, smoothed by 0.1 eV, has a peak of 5.1 at 6.0 eV.", "Light of 589 nm lies above the direct gap, so the index there is the real part of a complex one, which we haven't tested and which can change fast with the wavelength. The mean index rises by 0.0516 from 656 to 486 nm, for an Abbe number of 28.2, which doesn't count, since the crystal absorbs at or near those wavelengths.", "Sunlight (AM1.5G) offers 32.8 mA/cm² above the band gap of 1.40 eV, of which a film 500 nm thick on a mirror, with no reflection at its front, absorbs 19.9 by direct transitions. With only the radiative loss of a perfect absorber with that gap, a film's efficiency would be 20.0%."]}, "run_times": {"this_property": ["HSE06 single point with band energies (15 atoms, 54 k-points, bands at 3 k-points): 73 s on 16 vCPUs (Intel Xeon).", "r²SCAN single point with independent-particle optics (15 atoms, 5×5×5 k-mesh, 167 bands, k·p interpolation between the k-points): 57 s on 4 vCPUs (Intel Xeon).", "r²SCAN single point with independent-particle optics (15 atoms, 5×5×5 k-mesh, 1 k-point for the optics, 22 empty bands): 29 s on 4 vCPUs (Intel Xeon).", "Together these used 25 vCPU-minutes."]}}